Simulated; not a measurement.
{"formula": "Rb2GeS3", "space_group": "C2/m", "property": "point defect", "of": {"defect": "Ge vacancy"}, "method": {"name": "r²SCAN+rVV10 supercell at one k-point, searched from several starting structures in PBEsol, corrected for its size, and set against HSE06's band edges", "program": "VASP 6.6.1, with our DFT code for the band edges and the permittivity, and pydefect 0.10.1 for the correction"}, "notes": ["Charges from +2 to −4 were calculated, in a supercell of 48 atoms whose images lie 11.8 Å apart. There, at one mean-value k-point, away from Γ, VASP relaxed 52 defect structures with PBEsol, and then, with r²SCAN+rVV10, the best at each charge that the defect held. A relaxation stops, often at its first step in the second functional, once it is predicted to gain under 4 meV more in the first or 8 meV in the second, and that gain is counted. One that runs out of steps may have up to 50 meV left. The size correction (after Kumagai and Oba) uses a static permittivity of 6.2 to 7.6 by axis.", "At a charge of −2 or above, the vacancy's holes can bond the anions around it in many ways. So further starting structures brought those anions together, or moved one towards the empty site. The most promising new structures, if any, were also relaxed in r²SCAN+rVV10, and count where it finds them clearly lower. A still lower one isn't ruled out.", "The remaining notes are on the crystal's structure and ground state.", "The gap in r²SCAN+rVV10 is typically 20 to 30% too narrow, by our tests."], "caution": "Some of these results are doubtful; see the notes after them.", "structure": {"cell": {"a": 13.328, "b": 6.864, "c": 9.581, "beta": 124.89}, "sites": [["Rb", "4i", 0.082, 0, 0.3626], ["Rb", "4i", 0.3059, 0, 0.1844], ["Ge", "4i", 0.3804, 0, 0.8144], ["S", "4g", 0, 0.2552, 0], ["S", "4i", 0.2035, 0, 0.7739], ["S", "4i", 0.3873, 0, 0.5949]], "relaxed_in": "r²SCAN+rVV10", "starting_structure": "a measured one from the Crystallography Open Database"}, "values": {"host_band_gap_eV": 3.39, "stable_charges": [2, 1, 0, -2], "transition_levels": [{"charges": "+2/+1", "above_valence_band_eV": 0.43, "below_conduction_band_eV": 2.96}, {"charges": "+1/0", "above_valence_band_eV": 0.83, "below_conduction_band_eV": 2.56}, {"charges": "0/-2", "above_valence_band_eV": 2.74, "below_conduction_band_eV": 0.66}], "formation_energy_with_fermi_level_at_valence_band_top_eV": {"+2": -0.59, "+1": -0.16, "0": 0.67, "-1": 3.57, "-2": 6.15, "-3": 10.51}, "formation_energy_with_fermi_level_in_mid_gap_eV": 0.67, "growth_for_these_energies": {"favours_the_defect": "most", "chemical_potentials_from_elements_at_0_K_eV": {"Ge": -1.87}, "in_equilibrium_with": ["solid Rb₂S₃ from the Materials Project"]}, "opposite_growth": {"chemical_potentials_from_elements_at_0_K_eV": {"Ge": 0.0}, "in_equilibrium_with": ["elemental Ge"], "adds_to_formation_energy_eV": 1.87}, "unpaired_electrons": {"+2": 0, "+1": 1, "0": 0, "-2": 0}, "capture_of_a_carrier": {"charge_before": 1, "captures": "electron", "zero_phonon_line_eV": 2.56, "relaxation_energy_eV": 0.81, "mean_phonon_energy_meV": null, "huang_rhys_factor": null, "classical_barrier_to_nonradiative_capture_eV": null, "emission_peak_if_radiative_eV": 1.75, "emission_width_at_300_K_eV": 0.51}}, "ground_state": {"method": "r²SCAN+rVV10", "program": "our DFT code", "energy_above_hull_meV_per_atom": 0, "magnetic_order": "none"}, "notes_on_the_results": {"notes": ["Aligned by the mean electrostatic potential, HSE06's valence-band top lies 0.43 eV below r²SCAN+rVV10's, and its conduction-band bottom 0.33 eV above r²SCAN+rVV10's, whose gap is 2.64 eV with the supercell's settings. Unless it is said below, a deep level stays put while those edges move, so its depth changes by that edge's shift.", "The level (0/−2) takes more than one electron at once (negative U), and there the charge −1 lies 0.16 eV higher.", "At a charge of −2, its 4 nearest S (at first 2.16 to 2.30 Å away) move by up to 0.4 Å outwards and 0.4 Å inwards, and two S have formed a bond of 2.13 Å. At a charge of 0, one S atom nearby moves 1.9 Å, into the empty site, and then has 2 S at 2.05 Å. At a charge of +1, with one unpaired electron and 83% of the atoms' spin on three S, one S atom nearby moves 2.0 Å, into the empty site, and then has 2 S at 1.98 to 2.05 Å. At a charge of +2, one S atom nearby moves 2.0 Å, into the empty site, and then has 3 S at 1.97 to 2.11 Å.", "At a charge of +1 the defect can capture an electron from the conduction-band bottom, which frees 2.56 eV. The atoms then rearrange, by 17.0 amu^½ Å in mass-weighted distance, and give 0.81 eV to phonons, so the emission peaks at 1.75 eV. Of that relaxation, 0.26 eV is the correction for the cell's size, mostly for the ions' polarisation beyond it. The motion and its forces are only those within the cell. An atom moves by 1.5 Å or more, so that distance is too long if a like site lies nearer. By the forces that set off that motion, the phonons' mean energy is 29 meV, and so the Huang–Rhys factor is 29. That makes the band 0.36 eV wide at half its height in the cold, and 0.51 eV at 300 K. The two states' parabolas cross 0.94 eV up, which is the classical barrier to capture without light. Any error in HSE06's gap passes into these energies. One pair of parabolas doesn't describe so long a move, so the phonons' energy, the Huang–Rhys factor and the barrier can't be trusted. The electron is taken from its band's edge, though by this method it first traps itself in this crystal, by 0.36 eV, which would lower the zero-phonon line by as much. In our tests in GaN, this method's emission peaks were 0.15 to 0.9 eV too low.", "With the Fermi level at the valence-band top, the formation energy is 14.38 eV at a charge of −4. By these runs that charge is never stable, and in a larger cell the defect may not keep it.", "With the Fermi level less than 0.29 eV above the valence-band top, or less than 0.32 eV below the conduction-band bottom, its energy is below zero, so it would form until it had pushed the Fermi level back.", "The size correction reaches 2.8 eV, so the energy at a charge of −3 is less sure. By this method, the last hole at a charge of +2 is bound hardly more deeply, if at all, than one that traps itself in the perfect crystal, which gains 0.33 eV with its self-interaction avoided. So it may belong or pass to the host, and that charge may not be stable. At a charge of +2 it has in effect become S on Ge's site beside a vacancy of S. No barrier to that change was calculated, so a plain vacancy may persist, with other levels. Only the nearest neighbours are listed, so longer bonds may be left out. HSE06 often makes so wide a gap too narrow, by a few tenths of an eV or, in the widest, by over 2 eV, so levels may lie further from one edge or both than is given, and one just inside the true gap may be missed. The edges' error also passes into the formation energies of charged states, and of those with a shallow or localised carrier.", "The remaining notes are on the crystal's structure and ground state.", "Learned potentials relaxed some other structures of this formula and put them higher, and DFT didn't calculate them, so one may still be lower."], "on_the_method": {"known_error": "This sort of defect wasn't checked systematically, but donors' levels deeper than 0.1 eV were 0.4 eV from measured ones on average, and anion vacancies' 0.6 eV; formation energies were 0.5 eV off for Schottky and Frenkel pairs, nearly all in halides, and a like calculation of neutral oxygen vacancies was 0.8 eV off."}}, "run_times": {"this_property": ["Our DFT code, r²SCAN single point, 2 runs (12 atoms): 7 s (30 k-points) and 13 s (108 k-points) on 4 vCPUs (AMD EPYC).", "Our DFT code, r²SCAN single point with band energies (12 atoms, 30 k-points, bands at 69 k-points): 7 s on 16 vCPUs (AMD EPYC).", "Our DFT code, r²SCAN single point with band energies (12 atoms, 30 k-points, bands at 11 k-points): 9 s on 4 vCPUs (AMD EPYC).", "Our DFT code, HSE06 single point with band energies (12 atoms, 30 k-points, bands at 2 k-points): 1.7 min on 16 vCPUs (Intel Xeon).", "Our DFT code, r²SCAN single point with band energies (12 atoms, 60 k-points, bands at 4 k-points): 12 s on 4 vCPUs (Intel Xeon).", "Our DFT code, r²SCAN DFPT Γ-point phonons, permittivity and Born charges with their ground state (12 atoms, 45 k-points, further k-points of its own for the field's response): 37 s on 16 vCPUs (Intel Xeon).", "pydefect, finite-size charge corrections, 47 runs: 2 to 4 s each on 4 vCPUs, summing to 1.8 min.", "Its runs, timed or not, include those on the perfect crystal, and any on an element, but not those behind its hull of competing phases."]}}